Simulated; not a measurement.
{"step": "SiH2OC(CF3)(CHC(CF3)(O))* → SiHOC(CF3)(CHC(CF3)(O))* + H*", "face": "Ir(111)", "about": "Part of a network of reactions for the thermal atomic layer deposition of Ir on itself. The slab was cut from the crystal at rev-vdW-DF2's lattice (a = 3.859 Å), and is 11.1 Å thick, with its lowest 67% of atoms held. In rev-vdW-DF2's tests of this slab with Cl, CO and an adatom, a finer k-mesh than the energies' moved an energy of adsorption by up to 0.02 eV (1.0%), a wider cell (where the site was the same) by 0.05 eV (2.3%), and more held layers by 0.06 eV (2.9%), where the percentages are of those energies' mean size.", "method": "Plane-wave PAW DFT in our DFT code. rev-vdW-DF2 made the structures and vibrations, from starts that learned potentials proposed, and r²SCAN+rVV10, optB88-vdW and RPBE are single points on those structures. optB88-vdW is close kin to rev-vdW-DF2, so their agreement shows little, and RPBE has no dispersion, so it binds large fragments too weakly. A star marks what is adsorbed. Each fragment is alone in its cell on a clean face, where a film that grows is crowded and rough. Energies are electronic, with no zero-point energy unless they say so. The slab is Ir150, with its lowest 100 atoms held, in a cell of 1.61 nm² by 30 Å, with a dipole correction. Its k-mesh is 2×2 shifted for structures and 3×3 shifted for energies, which are extrapolated from a Gaussian smearing of 0.2 eV. Each energy had a search for lower electronic states. rev-vdW-DF2's also tested for a magnet, and the other methods have spin only where it found one. Wavenumbers are with the slab held still, so by the reduced mass the stretch of a bond to one of its atoms is too low, by up to about half where that atom is much the lighter. Reactants and products are each at their lowest found, and apart, from runs that aren't among those timed here. Atoms count as bonded within 1.22 times the sum of their covalent radii plus 0.1 Å, and hollows of different stacking aren't told apart.", "search": "The learned potential PET-MAD began 18 scans and 40 guesses with the bonds half made, and refined the lowest, which it also tried at 24 other places. Another learned potential climbed from 32 copies of the lowest tops. DFT tried 3 of the lowest paths, and a lower one may exist. Moves between sites and conformers are taken to be faster than the step. One calculator jumped between all these structures, which is the likely cause of any warning on its trajectory's energy.", "known_errors": ["Against 15 barriers of small molecules on Ru, Rh, Ir and NiAl, derived from measurements (three are those of functionals that match molecular beams, one of them RPBE), the mean absolute error was 0.41 eV (46% of the mean size) in rev-vdW-DF2, 0.50 (55%) in r²SCAN+rVV10, 0.35 (39%) in optB88-vdW and 0.16 (18%) in RPBE. On average rev-vdW-DF2 put the 7 from the gas 0.56 eV (77%) too low, the 5 splittings on the surface 0.29 eV (31%) too low and the 3 recombinations 0.28 eV (22%) too high. In rev-vdW-DF2, 29 differences between them of over 0.2 eV (0.87 on average) were 58% off, and 86% had the right sign. So rev-vdW-DF2 missed our pass mark (0.2 eV and 25%, with differences under 50% off and 85% right in sign). RPBE met it. Trends between faces are barely tested. No measured case had a halogen, a precursor or a large ligand, or was on Mo or a silicide.", "A random 162 steps were searched again on PET-MAD alone, about three times as hard and from another seed. In rev-vdW-DF2 its top was over 0.1 eV lower (about 14% of a typical barrier) in 24, and that much higher in 11. Only 10 of the lower ones were converged saddles that lead to the products, and those were at most 0.5 eV lower.", "As a test of the program alone, VASP made r²SCAN+rVV10 single points on the same structures for 1099 steps of smaller fragments without spin. Its barriers differed from our DFT code's by a mean 0.004 eV (0.6% of their mean size), and by at most 0.03."], "outcome": "In DFT a rough band between a minimum of the reactants and one of the products showed no saddle above both, so the top is the highest minimum on it.", "top_above_the_reactants_eV": {"rev-vdW-DF2": 0.0, "r²SCAN+rVV10": 0.0, "optB88-vdW": 0.0, "RPBE": 0.0, "range": "0.00 eV, of values near zero (0.00 eV without RPBE)"}, "reaction_energy_eV": {"rev-vdW-DF2": -1.02, "r²SCAN+rVV10": -1.15, "optB88-vdW": -0.91, "RPBE": -0.82, "range": "0.33 eV, 34% of their mean size (0.24 eV without RPBE)", "signs": "agree"}, "rates": {"about": "By transition-state theory, at kT/h over the highest in free energy of the top and the two sides, with no tunnelling, diffusion or count of equivalent paths. Where two fragments meet, a constant is per site, and is to be multiplied by both coverages. The adsorbate's atoms vibrate harmonically on a rigid slab, with imaginary modes and those under 50 cm⁻¹ raised to that, which understates the entropy of what is loosely bound.", "°C": [200, 300, 400], "forward": "In every method its free energy only falls, so it's at the theory's ceiling of kT/h, about 1e13 per s.", "backward": {"rev-vdW-DF2_zero_point_change_to_the_top_eV": 0.04, "rev-vdW-DF2_prefactor_over_the_top_at_300_°C_per_s": "8.5e+13", "log10_rate_constant_per_s": {"rev-vdW-DF2": [2.5, 4.5, 6.0], "r²SCAN+rVV10": [1.1, 3.4, 5.0], "optB88-vdW": [3.7, 5.5, 6.8], "RPBE": [4.6, 6.3, 7.5], "range": [3.5, 2.9, 2.5], "range_without_RPBE": [2.6, 2.1, 1.8]}}}, "in_rev-vdW-DF2": {"apart": {"SiH2OC(CF3)(CHC(CF3)(O))*": "O to 1 Ir; C to 1 Ir (×3); Si to 1 Ir", "H*": "H to 1 Ir", "SiHOC(CF3)(CHC(CF3)(O))*": "O to 1 Ir; C to 1 Ir (×3); Si to 3 Ir"}, "along_the_path": {"before": {"eV_against_the_top_on_the_structures_mesh": 0.0, "parting_Si7–H8_Å": 1.5, "bonded": "O to 1 Ir; C to 1 Ir (×3); Si to 1 Ir"}, "top": {"eV_against_the_top_on_the_structures_mesh": 0.0, "parting_Si7–H8_Å": 1.5, "bonded": "O to 1 Ir; C to 1 Ir (×3); Si to 1 Ir"}, "after": {"eV_against_the_top_on_the_structures_mesh": -0.65, "parting_Si7–H8_Å": 2.4, "bonded": "O to 1 Ir; C to 1 Ir (×3); Si to 2 Ir; H to 1 Ir"}}, "at_the_top": {"bonds_to_the_slab_Å": {"O1–Ir(s)": [2.03], "C2–Ir(s)": [2.15], "C3–Ir(s)": [2.19], "C5–Ir(s)": [2.21], "Si7–Ir(s)": [2.35]}, "own_bonds_Å": {"O1–C2": 1.38, "C2–C3": 1.49, "C3–C5": 1.45, "C5–O6": 1.35, "O6–Si7": 1.69, "Si7–H8": 1.5, "Si7–H9": 1.5, "C5–C10": 1.54, "C10–F11": 1.35, "C10–F12": 1.36, "C10–F13": 1.35, "C2–C14": 1.54, "C14–F15": 1.35, "C14–F16": 1.36, "C14–F17": 1.36}, "bader_charge_e": -0.15, "bader_charges_e": {"O1": -0.92, "C2": 0.5, "C3": -0.08, "C5": 0.58, "O6": -1.32, "Si7": 2.54, "C10": 1.75, "F11": -0.61, "F12": -0.64, "F13": -0.64, "C14": 1.75, "F15": -0.64, "F16": -0.64, "F17": -0.61}, "work_function_eV": {"clean": 5.75, "with_it": 5.93}, "d_band_centre_of_the_bonded_atoms_when_clean_eV": -2.13, "largest_move_of_a_slab_atom_Å": 0.29, "wavenumbers_cm-1": "40 57 59 63 70 73 82 109 138 185 201 218 240 280 304 308 327 381 398 436 462 474 496 512 533 558 601 614 665 680 691 727 774 792 846 914 926 980 1022 1071 1084 1087 1095 1137 1174 1208 1263 1355 2068 2124 3011", "structure_Å": "O1 0.00 0.00 1.98; C2 -0.31 -1.34 2.06; C3 0.87 -2.26 2.16; H4 0.62 -3.29 2.43; C5 2.21 -1.82 2.47; O6 2.45 -0.60 3.02; Si7 3.09 0.81 2.35; H8 2.13 1.90 2.73; H9 4.37 1.06 3.08; C10 3.11 -2.83 3.20; F11 2.84 -2.79 4.53; F12 2.92 -4.12 2.81; F13 4.42 -2.53 3.05; C14 -1.34 -1.57 3.18; F15 -2.45 -0.83 3.01; F16 -1.71 -2.87 3.26; F17 -0.80 -1.23 4.38; Ir(s) 0.49 0.41 0.05; Ir(s) -0.87 -1.96 0.08; Ir(s) 1.97 -2.02 0.28; Ir(s) 3.29 0.41 0.04"}}, "notes": ["Whatever has over nine atoms other than H is in a wider cell than the rest. Each energy is taken against its own cell's clean slab."], "doubts": ["Some of these results are doubtful; see the notes after them."], "notes_on_the_results": {"doubts": ["SiH2OC(CF3)(CHC(CF3)(O))* has a pose 0.88 eV lower in rev-vdW-DF2 that counts as broken, though its Si–H distance is only 2.17 Å, so its energy depends on where a bond is taken to end."]}, "run_times": ["a search for a fragment's poses with the learned potential PET-MAD (167 atoms): 1,520 s on 16 vCPUs (Intel Xeon).", "a search for a step's saddles with the learned potential PET-MAD (167 atoms): 3,846 s on 16 vCPUs (Intel Xeon).", "rev-vdW-DF2 search for a saddle and its ends in our DFT code, with the learned potential PET-MAD choosing the steps, 2 runs (167 atoms): 1,295 to 6,475 s each on 16 vCPUs (AMD EPYC).", "rev-vdW-DF2 relaxation of a slab in our DFT code (150 atoms): 177 s on 16 vCPUs (AMD EPYC).", "a run of our DFT code that needed more memory, 2 runs (150 to 167 atoms): 260 to 905 s each on 16 vCPUs (AMD EPYC, Intel Xeon).", "rev-vdW-DF2 single point on a slab in our DFT code, with a search for lower electronic states, 2 runs (150 to 167 atoms): 962 to 2,448 s each on 32 vCPUs (AMD EPYC, Intel Xeon).", "r²SCAN+rVV10 single point on a slab in our DFT code, with a search for lower electronic states, 2 runs (150 to 167 atoms): 475 to 1,006 s each on 16 vCPUs (AMD EPYC, Intel Xeon).", "optB88-vdW single point on a slab in our DFT code, with a search for lower electronic states, 2 runs (150 to 167 atoms): 189 to 341 s each on 16 vCPUs (AMD EPYC).", "RPBE single point on a slab in our DFT code, with a search for lower electronic states, 2 runs (150 to 167 atoms): 123 to 781 s each on 16 vCPUs (AMD EPYC, Intel Xeon).", "rev-vdW-DF2 single point on a slab in our DFT code, with a search for lower electronic states (150 atoms): 111 s on 16 vCPUs (AMD EPYC).", "searches for saddles and their ends with a learned potential, and not DFT (167 atoms): 13 s on one shared H100.", "rev-vdW-DF2 force constants of an adsorbate by finite differences in our DFT code, 3 runs (167 atoms): 2,331 to 4,046 s each on 16 vCPUs (AMD EPYC, Intel Xeon)."]}